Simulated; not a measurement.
{"material": "amorphous SiO₂/largely crystalline HfO₂ with an oxide layer of 75% Ga and 25% Be", "family": "dipole layers between amorphous silica and largely crystalline hafnia", "design": {"dopant": "Be", "codopant": "Ga", "share": 75}, "added_cations_1e14_per_cm2": {"Be": 1.81, "Ga": 5.44}, "method": "Learned potentials made this structure. NEP89 quenched the two films, and PET-MAD relaxed them, and then, with every mass set to 25 u, melted the middle of the stack at 5000 K, held it at 3200 K for 4.5 ps, cooled it to 1400 K in 9 ps and then to 100 K, and relaxed it. r²SCAN at 500 eV (PAW, Γ point, dipole correction) then relaxed it for up to 12 steps, towards 0.12 eV/Å. Atoms tagged 0 stayed where the potentials put them, and those tagged 2 moved as one body. The undoped stacks' and crystalline oxides' values were calculated beforehand in the DFT code, with the same PAW files. A threshold shift is the vacuum step of a blank, which is the same stack with a layer of HfO₂, less this stack's.", "check_against_measurements": "This method missed its check: for six elements, differences between mean shifts were 0.32 V off, where 0.25 was allowed and predicting no change gives 0.44. That supports a large change's direction, and not its size. The other quantities are unchecked. No measured shift was compared for Be. No measured shift was compared for Ga.", "limits": "There is no silicon channel, gate metal or fixed charge, and the layer was put at the interface by hand. The potentials have no explicit long-range electrostatics. PET-MAD's energies favour large dipoles more than r²SCAN's do, so it probably exaggerates differences between layers. The slab's free faces can set its gap. The melt's height is fixed by an assumed volume for each oxide, which the added thickness mostly repeats.", "note": "This is one small glass. Its step scatters from glass to glass by 0.6 to 1.2 V, depending on the layer, so only the mean of many is a prediction. A state's shares are as the DFT code divides it among the atoms, and another division would give other shares.", "zero_of_the_shifts": "The blank only adds HfO₂ to HfO₂, which should shift nothing, yet its vacuum step lies 0.26 ± 0.05 V from that of the stack with no layer, for an unknown cause. So the zero of these shifts is unsure by about that much, and those from the blank were mostly more negative than the measured ones.", "threshold_shift_of_all_cells_V": {"mean": 0.163, "standard_error": 0.08, "cells": 128, "mean_from_the_stack_with_no_layer": 0.428}, "r2SCAN": {"vacuum_step_hafnia_less_silica_eV": -2.649, "slab_gap_eV": 1.324, "highest_filled_state_shares": {"O": 0.94, "Si": 0.06, "Hf": 0.0, "Ga": 0.0, "Be": 0.0}, "lowest_empty_state_shares": {"O": 0.54, "Si": 0.01, "Hf": 0.18, "Ga": 0.27, "Be": 0.01}, "threshold_shift_V": 1.764, "largest_force_left_eV_per_angstrom": 0.084, "dopants": {"Be": {"effective_coordination_number": 2.97, "oxygen_bond_angstrom": 1.556, "share_of_its_oxygens_on_Si": 0.8, "share_of_its_oxygens_on_Hf": 0.4}, "Ga": {"effective_coordination_number": 4.16, "oxygen_bond_angstrom": 1.875, "share_of_its_oxygens_on_Si": 0.22, "share_of_its_oxygens_on_Hf": 0.67}}, "Si_O_Si_bridges": 42, "oxygens_on_one_Si": 12, "O_O_bonds": 0}, "structure_from_the_learned_potentials": {"cell_angstrom": [10.5, 10.5, 28.0], "elements": "O Si O O O O Si O O O Si O O Si O O Si Si Si O O Si O O O Si Si O Si O O O Si O O Si Si O O Si O Si O Si O O O O Si Si O O Si O O Si O O Si O O O O O O O Si O O O Si O O O Hf O O O O O Hf O O Hf O O Hf O O O Hf O O O Hf O O O Hf O Hf O O O O O O O O O O O Hf O O Hf Hf Hf O O Hf O O Hf Hf Hf Hf Hf Hf Hf O O O Hf Hf Hf O O O O O O Hf O O O Ga Be O O Ga Ga O O Be O O Ga O Ga O O Ga", "tags": "0100100010110011011101001011001101001001100010000001001000010111011011111122122211121122122121122121112221121222221121222221212221111111211112121111111111111111111", "positions_angstrom": [[7.891, 5.193, 6.183], [9.334, 1.857, 10.329], [6.822, 0.282, 7.912], [1.609, 0.13, 7.863], [1.82, 1.76, 10.138], [0.536, 1.276, 5.741], [8.693, 3.921, 6.847], [8.406, 7.182, 7.884], [4.046, 9.187, 12.084], [0.491, 7.145, 7.776], [8.934, 4.626, 9.947], [7.844, 1.805, 9.714], [2.058, 3.404, 5.233], [9.74, 7.282, 8.822], [9.766, 6.02, 9.915], [7.021, 8.846, 9.693], [4.563, 2.6, 8.121], [4.739, 10.493, 11.432], [3.457, 5.271, 11.422], [7.413, 4.709, 10.502], [5.439, 8.671, 7.616], [6.319, 1.008, 13.75], [3.94, 5.146, 5.094], [1.858, 6.798, 5.503], [3.11, 5.616, 9.899], [4.308, 0.776, 5.792], [6.255, 5.819, 10.664], [1.298, 4.924, 14.846], [6.03, 9.64, 8.766], [7.02, 7.79, 5.71], [8.282, 8.196, 14.596], [3.765, 1.251, 11.725], [7.302, 1.797, 8.178], [9.462, 8.416, 9.974], [4.41, 7.724, 5.348], [0.564, 7.515, 6.18], [8.012, 8.268, 10.748], [9.622, 7.086, 5.552], [4.414, 2.258, 5.044], [3.117, 2.41, 10.839], [8.192, 9.035, 12.167], [1.221, 1.483, 8.665], [6.127, 2.892, 8.219], [3.434, 6.524, 5.83], [5.081, 5.373, 11.71], [3.928, 3.719, 7.167], [5.436, 10.142, 5.435], [4.317, 1.161, 7.384], [8.194, 6.815, 6.303], [3.628, 3.622, 5.578], [8.135, 2.38, 6.894], [7.194, 7.002, 11.403], [0.884, 2.815, 6.162], [3.536, 6.479, 7.44], [10.155, 1.352, 9.024], [1.424, 10.497, 6.241], [8.848, 4.271, 8.407], [2.868, 0.084, 5.505], [5.616, 8.594, 5.999], [9.677, 3.414, 10.73], [0.703, 9.109, 5.922], [6.553, 3.683, 15.802], [2.888, 3.763, 11.735], [5.104, 10.444, 9.857], [10.112, 3.799, 6.073], [4.067, 2.81, 9.619], [3.933, 6.754, 8.995], [1.507, 2.741, 7.678], [5.542, 6.272, 9.295], [9.528, 0.931, 11.618], [9.885, 8.516, 14.462], [3.616, 8.188, 9.529], [5.919, 7.945, 14.048], [6.86, 1.262, 19.192], [10.161, 0.724, 21.427], [8.413, 10.108, 21.14], [8.934, 0.926, 16.191], [6.661, 9.786, 22.952], [8.412, 7.384, 20.948], [8.409, 2.135, 20.94], [10.076, 4.776, 17.921], [4.053, 4.762, 16.176], [3.258, 6.431, 19.316], [4.91, 8.639, 22.529], [10.143, 6.16, 19.358], [8.143, 8.923, 17.212], [1.41, 8.64, 22.532], [1.41, 4.862, 21.142], [10.002, 10.009, 13.648], [4.91, 10.109, 21.137], [8.41, 3.386, 22.526], [6.616, 6.092, 19.248], [8.411, 4.86, 21.14], [1.015, 3.34, 17.21], [8.286, 7.56, 18.828], [3.162, 2.093, 22.896], [3.165, 7.344, 22.905], [2.821, 8.699, 18.115], [6.66, 5.973, 21.431], [3.535, 9.615, 14.989], [6.519, 5.082, 17.366], [5.227, 2.156, 13.907], [4.908, 4.861, 21.141], [6.657, 7.345, 22.9], [6.66, 2.094, 22.894], [1.338, 0.494, 17.28], [6.366, 10.456, 14.991], [4.907, 7.386, 20.945], [6.663, 8.609, 19.33], [4.908, 2.135, 20.94], [10.157, 2.092, 22.899], [1.41, 10.11, 21.139], [3.16, 0.724, 21.425], [1.407, 7.388, 20.95], [0.106, 8.826, 15.852], [5.007, 7.734, 18.772], [8.412, 8.638, 22.531], [4.422, 2.905, 15.5], [3.159, 9.786, 22.952], [1.407, 2.137, 20.942], [4.909, 3.386, 22.526], [10.162, 9.785, 22.956], [10.158, 7.343, 22.908], [1.501, 7.39, 18.858], [10.16, 5.976, 21.434], [9.948, 10.002, 17.335], [1.409, 3.388, 22.528], [6.662, 0.722, 21.424], [3.159, 5.976, 21.433], [6.548, 8.772, 15.999], [10.221, 8.594, 18.752], [2.613, 2.312, 15.008], [5.781, 6.95, 16.948], [3.972, 8.172, 13.722], [1.2, 1.987, 18.736], [5.052, 1.984, 18.837], [6.66, 4.534, 22.954], [5.11, 9.376, 17.343], [8.38, 3.372, 17.576], [6.106, 0.265, 12.327], [9.962, 0.88, 19.086], [10.16, 4.533, 22.956], [3.287, 10.216, 16.815], [3.158, 4.534, 22.956], [4.437, 1.484, 16.932], [5.425, 3.781, 18.409], [9.442, 1.106, 14.328], [7.342, 8.189, 13.338], [7.77, 1.776, 13.911], [9.886, 2.84, 14.777], [2.533, 5.7, 16.109], [1.096, 3.157, 15.33], [2.828, 6.364, 12.49], [8.437, 5.959, 17.371], [9.305, 10.116, 12.229], [2.671, 7.126, 14.945], [3.109, 1.257, 19.236], [8.552, 2.231, 19.075], [10.205, 3.394, 19.344], [8.091, 2.653, 15.803], [0.054, 7.434, 13.483], [1.229, 6.039, 17.365], [1.45, 6.342, 13.703]]}, "structure_after_r2SCAN": {"cell_angstrom": [10.5, 10.5, 28.0], "elements": "O Si O O O O Si O O O Si O O Si O O Si Si Si O O Si O O O Si Si O Si O O O Si O O Si Si O O Si O Si O Si O O O O Si Si O O Si O O Si O O Si O O O O O O O Si O O O Si O O O Hf O O O O O Hf O O Hf O O Hf O O O Hf O O O Hf O O O Hf O Hf O O O O O O O O O O O Hf O O Hf Hf Hf O O Hf O O Hf Hf Hf Hf Hf Hf Hf O O O Hf Hf Hf O O O O O O Hf O O O Ga Be O O Ga Ga O O Be O O Ga O Ga O O Ga", "tags": "0100100010110011011101001011001101001001100010000001001000010111011011111122122211121122122121122121112221121222221121222221212221111111211112121111111111111111111", "positions_angstrom": [[7.891, 5.193, 6.183], [9.357, 1.843, 10.326], [6.822, 0.282, 7.912], [1.609, 0.13, 7.863], [1.848, 1.743, 10.141], [0.536, 1.276, 5.741], [8.693, 3.921, 6.847], [8.406, 7.182, 7.884], [4.182, 9.316, 12.155], [0.491, 7.145, 7.776], [9.018, 4.594, 9.946], [7.87, 1.818, 9.715], [2.058, 3.404, 5.233], [9.74, 7.282, 8.822], [9.804, 6.01, 9.902], [7.137, 9.052, 9.715], [4.563, 2.6, 8.121], [4.849, 10.595, 11.418], [3.552, 5.276, 11.346], [7.536, 4.595, 10.587], [5.439, 8.671, 7.616], [6.586, 1.108, 13.635], [3.94, 5.146, 5.094], [1.858, 6.798, 5.503], [3.169, 5.617, 9.838], [4.308, 0.776, 5.792], [6.342, 5.679, 10.522], [1.634, 4.939, 14.823], [6.03, 9.64, 8.766], [7.02, 7.79, 5.71], [8.56, 8.274, 14.625], [3.845, 1.327, 11.748], [7.302, 1.797, 8.178], [9.507, 8.416, 9.969], [4.41, 7.724, 5.348], [0.564, 7.515, 6.18], [8.025, 8.252, 10.696], [9.622, 7.086, 5.552], [4.414, 2.258, 5.044], [3.136, 2.436, 10.835], [8.305, 8.939, 12.156], [1.221, 1.483, 8.665], [6.127, 2.892, 8.219], [3.434, 6.524, 5.83], [5.176, 5.285, 11.597], [3.928, 3.719, 7.167], [5.436, 10.142, 5.435], [4.317, 1.161, 7.384], [8.194, 6.815, 6.303], [3.628, 3.622, 5.578], [8.135, 2.38, 6.894], [7.201, 6.954, 11.158], [0.884, 2.815, 6.162], [3.536, 6.479, 7.44], [10.168, 1.291, 9.041], [1.424, 10.497, 6.241], [8.848, 4.271, 8.407], [2.868, 0.084, 5.505], [5.616, 8.594, 5.999], [9.798, 3.378, 10.696], [0.703, 9.109, 5.922], [6.954, 3.716, 15.772], [2.897, 3.804, 11.71], [5.115, 10.529, 9.833], [10.112, 3.799, 6.073], [4.067, 2.832, 9.61], [4.155, 6.648, 8.956], [1.507, 2.741, 7.678], [5.675, 5.87, 9.071], [9.562, 0.922, 11.652], [10.161, 8.549, 14.406], [4.302, 7.994, 9.726], [6.194, 7.976, 14.048], [7.282, 1.343, 19.115], [10.575, 0.797, 21.343], [8.827, 10.181, 21.056], [9.316, 0.945, 15.98], [7.075, 9.859, 22.867], [8.826, 7.457, 20.864], [8.823, 2.208, 20.856], [10.467, 4.833, 17.83], [4.466, 4.876, 16.073], [3.657, 6.501, 19.247], [5.324, 8.711, 22.445], [10.532, 6.225, 19.276], [8.488, 9.024, 17.166], [1.824, 8.713, 22.448], [1.823, 4.934, 21.058], [10.239, 9.965, 13.489], [5.324, 10.182, 21.053], [8.824, 3.458, 22.442], [7.057, 6.109, 19.169], [8.825, 4.932, 21.056], [1.375, 3.372, 17.103], [8.68, 7.618, 18.729], [3.576, 2.166, 22.812], [3.579, 7.417, 22.821], [3.243, 8.784, 18.11], [7.074, 6.046, 21.347], [3.959, 9.574, 15.061], [6.874, 5.179, 17.276], [5.539, 2.297, 13.803], [5.322, 4.934, 21.057], [7.071, 7.418, 22.815], [7.073, 2.166, 22.81], [1.721, 0.546, 17.219], [6.666, 10.545, 14.874], [5.32, 7.458, 20.861], [7.064, 8.626, 19.29], [5.322, 2.208, 20.856], [10.571, 2.165, 22.815], [1.824, 10.183, 21.055], [3.574, 0.797, 21.341], [1.821, 7.46, 20.866], [0.454, 8.909, 15.745], [5.36, 7.85, 18.714], [8.826, 8.71, 22.447], [4.816, 2.996, 15.44], [3.573, 9.859, 22.868], [1.821, 2.21, 20.858], [5.323, 3.458, 22.442], [10.576, 9.857, 22.871], [10.572, 7.415, 22.824], [1.886, 7.463, 18.772], [10.574, 6.048, 21.35], [10.293, 10.09, 17.201], [1.822, 3.461, 22.444], [7.076, 0.795, 21.34], [3.573, 6.049, 21.349], [6.849, 8.912, 15.972], [10.628, 8.658, 18.615], [3.011, 2.342, 15.021], [6.134, 7.075, 16.913], [4.256, 8.179, 13.681], [1.595, 2.05, 18.635], [5.474, 2.052, 18.746], [7.073, 4.607, 22.87], [5.519, 9.546, 17.399], [8.828, 3.384, 17.46], [6.274, 0.37, 12.23], [10.352, 0.949, 18.992], [10.574, 4.606, 22.872], [3.679, 10.324, 16.809], [3.572, 4.607, 22.872], [4.878, 1.563, 16.852], [5.795, 3.854, 18.323], [9.739, 1.179, 13.967], [7.594, 8.254, 13.414], [8.045, 1.864, 13.801], [10.282, 2.831, 14.562], [2.897, 5.734, 16.031], [1.452, 3.149, 15.215], [3.041, 6.398, 12.448], [8.82, 6.006, 17.271], [9.45, 10.002, 12.123], [2.918, 7.181, 14.892], [3.521, 1.317, 19.136], [8.967, 2.303, 18.986], [10.617, 3.47, 19.272], [8.479, 2.651, 15.69], [0.248, 7.381, 13.485], [1.63, 6.086, 17.317], [1.697, 6.364, 13.674]]}, "run_times": ["melt and quench of 2 cells with the learned potential PET-MAD, 64 runs (163 atoms): 2,956 to 6,486 s each on 4 vCPUs (AMD EPYC).", "r²SCAN relaxation, 128 runs (163 atoms): 114 to 1,093 s each on 16 vCPUs (AMD EPYC, Intel Xeon).", "HSE06 single point, 4 runs (163 atoms): 380 to 1,127 s each on 16 vCPUs (AMD EPYC, Intel Xeon)."]}